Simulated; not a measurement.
{"formula": "C12H11N3OS", "space_group": "P-1", "property": "relaxed structure and formation energy", "method": {"name": "r²SCAN+rVV10", "program": "dft", "known_error": "On molecular and organic crystals with hydrogen in our tests, none with a Hubbard U, it put 14 formation energies 0.1 eV per atom below their measured enthalpies, and made volumes 5% too small, on average. Its competing phases and elements may have used any of our builds. Put on one zero, their energies agreed within 0.13 meV per atom in nine of ten, but about one magnetic run in fifty ended in another state."}, "notes": ["The hull is built from a list of measured and predicted phases of these elements, in the same method. Most of those were relaxed by a learned potential and then loosely by DFT, which in a few left the potential's cell as it was.", "The formation energy leaves out zero-point energy, which matters with so much hydrogen, and in our tests those of compounds rich in N–H bonds lay 0.06 to 0.19 eV per atom below their measured enthalpies.", "The cohesive energy is relative to free atoms, and not to free molecules.", "An organic compound can lie far above the hull and still keep, since its bonds change only over high barriers.", "The groups are judged by their atoms' distances, and leave out bonds to metals.", "A label such as C1 counts that element's sites, in the structure's order.", "The formation energy is relative to graphite, H₂ molecules, O₂ molecules, N₂ molecules and orthorhombic S₈.", "Our list of phases has no other structure of this formula, so none was compared.", "In a crystal of molecules, the gap in r²SCAN+rVV10 was typically 35 to 45% narrower than by G₀W₀ in our tests."], "values": {"formation_energy_eV_per_atom": -0.037, "energy_above_hull_meV_per_atom": 255, "cohesive_energy_eV_per_atom": 4.98, "band_gap_eV": 2.43, "gap_is_direct": true, "least_direct_gap_eV": 2.43, "density_g_per_cm3": 1.54, "volume_Å3_per_atom": 9.46, "magnetic_order": "none", "covalent_groups_of_non_metals_per_formula_unit": {"C12H11N3OS": 1}, "dimensions_of_bonding": 0, "is_polar": false, "nearest_neighbours_Å": {"H–N": 1.03, "C–H": 1.08, "C–O": 1.24, "C–N": 1.3, "C–C": 1.37, "C–S": 1.71}, "neighbours": {"C1 and C10": "1 H at 1.09 Å, 1 N at 1.34 Å and 1 C at 1.39 Å (N–C–C 123 to 124°)", "C2": "1 N at 1.30 Å and 2 C at 1.45 and 1.49 Å", "C3": "3 C (2 at 1.39 and 1 at 1.49 Å)", "C4, C5, C9 and C11": "1 H at 1.08 Å and 2 C at 1.37 to 1.41 Å (C–C–C 112 to 119°)", "C6": "2 C at 1.38 and 1.45 Å (129° apart) and 1 S at 1.73 Å", "C7": "3 H at 1.09 Å and 1 C at 1.49 Å", "C8": "1 O at 1.24 Å, 1 N at 1.35 Å and 1 C at 1.49 Å", "C12": "1 H at 1.08 Å, 1 C at 1.37 Å and 1 S at 1.71 Å (C–C–S 112°)", "H1, H2, H3, H4, H5, H6, H8, H9, H10 and H11": "1 C at 1.08 to 1.09 Å", "H7": "1 N at 1.03 Å, facing 1 O at 1.90 Å (N–H···O 169°)", "O": "1 C at 1.24 Å", "N1": "1 C at 1.30 Å and 1 N at 1.36 Å (C–N–N 117°)", "N2": "2 C at 1.34 Å (117° apart)", "N3": "1 H at 1.03 Å, 1 C at 1.35 Å and 1 N at 1.36 Å (C–N–N 121°)", "S": "2 C at 1.71 and 1.73 Å (92° apart)"}, "lowest_mixture_of_other_formulas": [{"formula": "C", "share_of_atoms": 0.411}, {"formula": "(NH4)2S", "space_group": "Fm-3m", "share_of_atoms": 0.393, "formation_energy_eV_per_atom": -0.377, "structure_is_from": "OQMD"}, {"formula": "NH4CH2O2N", "space_group": "Ibam", "share_of_atoms": 0.196, "formation_energy_eV_per_atom": -0.731, "structure_is_from": "the Materials Project"}], "energy_above_that_mixture_meV_per_atom": 255}, "structure": {"cell": {"a": 3.733, "b": 10.534, "c": 14.204, "alpha": 75.49, "beta": 83.19, "gamma": 79.43}, "sites": [["C", "2i", 0.0028, 0.1752, 0.222], ["C", "2i", 0.0114, 0.3329, 0.7449], ["C", "2i", 0.0592, 0.7303, 0.6397], ["C", "2i", 0.1202, 0.7168, 0.7368], ["C", "2i", 0.1227, 0.1486, 0.4108], ["C", "2i", 0.1654, 0.707, 0.1585], ["C", "2i", 0.184, 0.2297, 0.6908], ["C", "2i", 0.2127, 0.6281, 0.5834], ["C", "2i", 0.2191, 0.8323, 0.1061], ["C", "2i", 0.2425, 0.0481, 0.3619], ["C", "2i", 0.3954, 0.8329, 0.0124], ["C", "2i", 0.4764, 0.7085, -0.0055], ["H", "2i", 0.0491, 0.8184, 0.8529], ["H", "2i", 0.0852, 0.2546, 0.6179], ["H", "2i", 0.1267, 0.1315, 0.7284], ["H", "2i", 0.1388, 0.9198, 0.1354], ["H", "2i", 0.1699, 0.1342, 0.4868], ["H", "2i", 0.2657, 0.6255, 0.7786], ["H", "2i", 0.325, 0.4333, 0.5823], ["H", "2i", 0.3869, 0.953, 0.3995], ["H", "2i", 0.3873, 0.3201, 0.0701], ["H", "2i", 0.4801, 0.2255, 0.6816], ["H", "2i", 0.4603, 0.921, 0.9597], ["O", "2i", 0.3635, 0.6631, 0.5006], ["N", "2i", 0.0115, 0.4592, 0.7117], ["N", "2i", 0.185, 0.0597, 0.2689], ["N", "2i", 0.1894, 0.4988, 0.6227], ["S", "2i", 0.3358, 0.5906, 0.0909]], "relaxed_in": "r²SCAN+rVV10", "before_relaxation": {"source": "a measured one from the Crystallography Open Database", "space_group": "P-1", "cell": {"a": 3.953, "b": 10.62, "c": 14.396, "alpha": 74.67, "beta": 82.62, "gamma": 79.44}, "sites": [["C", "2i", 0.0023, 0.1815, 0.2256], ["C", "2i", 0.0186, 0.3309, 0.7441], ["C", "2i", 0.0616, 0.7259, 0.6386], ["C", "2i", 0.1232, 0.7134, 0.7335], ["C", "2i", 0.1238, 0.1566, 0.4096], ["C", "2i", 0.1598, 0.7071, 0.1596], ["C", "2i", 0.1826, 0.225, 0.6946], ["C", "2i", 0.214, 0.6256, 0.5825], ["C", "2i", 0.2135, 0.8311, 0.1059], ["C", "2i", 0.2433, 0.0589, 0.3611], ["C", "2i", 0.3917, 0.8283, 0.0144], ["C", "2i", 0.4696, 0.7057, 0.0002], ["H", "2i", 0.0447, 0.8098, 0.8377], ["H", "2i", 0.1096, 0.2469, 0.6304], ["H", "2i", 0.1144, 0.1423, 0.7304], ["H", "2i", 0.141, 0.9078, 0.1273], ["H", "2i", 0.1673, 0.1436, 0.4737], ["H", "2i", 0.246, 0.6361, 0.7688], ["H", "2i", 0.3003, 0.4439, 0.5884], ["H", "2i", 0.3721, 0.9813, 0.394], ["H", "2i", 0.4128, 0.3135, 0.0559], ["H", "2i", 0.4293, 0.2179, 0.6913], ["H", "2i", 0.4487, 0.9032, 0.969], ["O", "2i", 0.3576, 0.6622, 0.5013], ["N", "2i", 0.02, 0.456, 0.7105], ["N", "2i", 0.1861, 0.0686, 0.2704], ["N", "2i", 0.1954, 0.4967, 0.6216], ["S", "2i", 0.3284, 0.5897, 0.0965]]}}, "measured": ["Measured at 291 K: a = 3.953 Å, b = 10.620 Å, c = 14.396 Å, α = 74.67°, β = 82.62° and γ = 79.44° (Trzesowska-Kruszynska, Crystal Growth & Design, 2013; COD 4517059). The relaxed volume is 7.2% smaller. In the measured cell, the relaxed fractional coordinates put every atom but H within 0.12 Å of its measured place, and every H within 0.29 Å. A measured place of H is often rough, above all where it was found with X-rays, which hardly see H and put it too near the atom that it is bonded to."], "notes_on_the_results": {"notes": ["DFT reaches this structure both by itself and after a learned potential has taken the relaxation's first steps. No distortion of lower symmetry was looked for, except any that an order of spins or orbitals brings, so the crystal may be unstable against one.", "Its volume ends 7% smaller than in the measured structure from which it began. The calculation leaves out thermal and zero-point expansion.", "The strongest bonds, judged by their lengths, form separate C₁₂H₁₁ON₃S groups, and the shortest contact between those is H–O at 1.90 Å. Between atoms other than H it is O–N at 2.92 Å.", "No moments survive from a start with parallel spins.", "The band gap is direct, at the zone-boundary point k = (0.5, 0, 0.5). Here k is in the reciprocal axes of the conventional cell."]}, "run_times": {"relaxation_and_ground_state": ["The learned potential PET-MAD, first guess at the structure, which DFT may not use (56 atoms): 30 s on 4 vCPUs (AMD EPYC).", "r²SCAN+rVV10 single point, 2 runs (56 atoms, 20 k-points, spin-polarised): 13 s each on 16 vCPUs (AMD EPYC).", "r²SCAN+rVV10 relaxation, 5 runs (56 atoms): from 9 s (20 k-points, 2 steps) to 37 s (20 k-points, 14 steps) on 16 vCPUs (AMD EPYC), summing to 1.9 min.", "r²SCAN+rVV10 single point with band energies, 2 runs (56 atoms, 20 k-points): 11 s (bands at 39 k-points) and 19 s (bands at 72 k-points) on 16 vCPUs (AMD EPYC).", "Together these used 47 vCPU-minutes."]}}